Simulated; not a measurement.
{"formula": "CoP2", "space_group": "P2_1/c", "property": "Seebeck coefficient against doping and temperature", "of": {"carriers": "electrons"}, "method": {"name": "Boltzmann equation at a constant relaxation time, on r²SCAN's bands with spin–orbit coupling", "program": "The DFT code and BoltzTraP2 26.3.1", "known_error": "In our tests on 18 doped crystals with gaps under 1 eV in r²SCAN, it missed 76 measured coefficients by 24 μV/K in the median, and nine in ten by under 100."}, "notes": ["BoltzTraP2 interpolated the bands from 592 k-points that symmetry leaves distinct, and misses further points near the edges by about 2 meV.", "The undoped values hang on the gap, and the coefficient above all on the assumption that electrons and holes have the same relaxation time. At 300 K they hold only for a perfect crystal, since a real one's defects can outnumber so few carriers. At 300 K the coefficient can be tens of μV/K off, since the sums count no state over 18 kT from the Fermi level.", "Each mass is that of one parabolic band with as many electrons and the same conductivity or Seebeck coefficient. Those are of the electrons alone, and count the undoped crystal's own among them.", "The values without an axis are for grains of all orientations side by side. In so low a symmetry the axes are the conductivity's principal ones, which are found anew at each doping and temperature.", "While one sign of carrier conducts, the coefficient depends on how the relaxation time changes with energy, and not on its length. The second set of values has scattering in proportion to the density of states, which in doped crystals missed measurements by more, nearly always falling short, and sometimes had the wrong sign.", "Doping only moves the Fermi level in the static crystal's bands, which is crude at 10²¹ per cm³. Phonon drag and polarons are left out, and whether the crystal can be so doped or so heated isn't calculated."], "caution": "Some of these results are doubtful; see the notes after them.", "structure": {"cell": {"a": 5.519, "b": 5.523, "c": 5.586, "beta": 114.34}, "sites": [["Co", "4e", 0.2279, 0.0019, 0.2123], ["P", "4e", 0.1607, 0.1279, 0.8187], ["P", "4e", 0.3424, 0.6262, 0.1327]], "relaxed_in": "r²SCAN", "starting_structure": "a measured one from the Crystallography Open Database"}, "values": {"net_doping_per_cm3": [1e+18, 1e+19, 1e+20, 1e+21], "seebeck_coefficient_microvolt_per_K": {"300 K": [-721, -523, -325, -134], "600 K": [-149, -553, -386, -188], "900 K": [31, -98, -383, -217]}, "seebeck_coefficient_with_scattering_by_density_of_states_microvolt_per_K": {"300 K": [-688, -490, -298, -130], "600 K": [378, -345, -379, -190], "900 K": [244, 197, -283, -224]}, "seebeck_coefficient_by_axis_microvolt_per_K": {"best conducting": {"300 K": [-717, -519, -322, -133], "600 K": [-206, -557, -384, -187], "900 K": [-62, -187, -391, -215]}, "second": {"300 K": [-729, -531, -332, -134], "600 K": [-119, -546, -386, -188], "900 K": [115, -9, -370, -217]}, "third": {"300 K": [-728, -530, -332, -140], "600 K": [26, -542, -393, -196], "900 K": [183, 61, -367, -225]}}, "conductivity_over_relaxation_time_1e18_per_ohm_m_s": {"300 K": [0.024, 0.24, 2.4, 23], "600 K": [0.071, 0.24, 2.3, 23], "900 K": [0.81, 0.81, 2.3, 22]}, "conductivity_over_relaxation_time_by_axis_1e18_per_ohm_m_s": {"best conducting": {"300 K": [0.048, 0.48, 4.7, 46], "600 K": [0.13, 0.46, 4.5, 44], "900 K": [1.3, 1.4, 4.5, 42]}, "second": {"300 K": [0.015, 0.15, 1.5, 16], "600 K": [0.05, 0.16, 1.5, 15], "900 K": [0.64, 0.62, 1.6, 15]}, "third": {"300 K": [0.0086, 0.086, 0.86, 8.7], "600 K": [0.034, 0.092, 0.88, 8.9], "900 K": [0.46, 0.43, 0.96, 8.9]}}, "undoped_seebeck_coefficient_microvolt_per_K": {"300 K": 242, "600 K": 97, "900 K": 46}, "undoped_seebeck_coefficient_with_scattering_by_density_of_states_microvolt_per_K": {"300 K": 897, "600 K": 423, "900 K": 247}, "undoped_seebeck_coefficient_by_axis_microvolt_per_K": {"best conducting": {"300 K": 287, "600 K": 49, "900 K": -48}, "second": {"300 K": -71, "600 K": 96, "900 K": 128}, "third": {"300 K": 416, "600 K": 259, "900 K": 196}}, "undoped_conductivity_over_relaxation_time_1e18_per_ohm_m_s": {"300 K": 0.00011, "600 K": 0.072, "900 K": 0.81}, "undoped_conductivity_over_relaxation_time_by_axis_1e18_per_ohm_m_s": {"best conducting": {"300 K": 0.00022, "600 K": 0.13, "900 K": 1.3}, "second": {"300 K": 5.9e-05, "600 K": 0.05, "900 K": 0.65}, "third": {"300 K": 4.9e-05, "600 K": 0.038, "900 K": 0.47}}, "undoped_carriers_of_each_sign_per_cm3": {"300 K": 1500000000000000.0, "600 K": 1.2e+18, "900 K": 1.5e+19}, "fermi_level_above_the_conduction_band_bottom_eV": {"300 K": [-0.15, -0.09, -0.03, 0.05], "600 K": [-0.32, -0.23, -0.11, 0.03], "900 K": [-0.36, -0.33, -0.21, -0.01]}, "conductivity_mass_in_electron_masses": {"300 K": [1.2, 1.2, 1.2, 1.2], "600 K": [1.2, 1.2, 1.2, 1.2], "900 K": [1.3, 1.3, 1.3, 1.3]}, "seebeck_mass_in_electron_masses": {"300 K": [5.8, 5.8, 5.8, 5.2], "600 K": [4.7, 4.7, 4.7, 4.3], "900 K": [4.0, 4.0, 3.9, 3.7]}, "highest_power_factor_over_relaxation_time_1e10_W_per_m_K2_s": {"300 K": 43, "600 K": 80, "900 K": 100}, "doping_at_that_power_factor_per_cm3": {"300 K": 7e+20, "600 K": 1e+21, "900 K": 1e+21}, "seebeck_coefficient_at_that_power_factor_microvolt_per_K": {"300 K": -165, "600 K": -188, "900 K": -217}, "gap_of_these_bands_eV": 0.56}, "ground_state": {"method": "r²SCAN", "program": "dft", "energy_above_hull_meV_per_atom": 0, "magnetic_order": "none"}, "notes_on_the_results": {"notes": ["The undoped crystal's own electrons and holes change the coefficient by 10 μV/K or more up to 10¹⁹ per cm³ at 600 K and up to 10²⁰ at 900 K, and the second set's often at heavier doping and lower temperature too. Those values, of which some even have their sign reversed, hang on the gap, and on giving electrons and holes the same relaxation time. r²SCAN usually makes a gap too narrow. HSE06 gives these bands a gap of 0.77 eV.", "The bands have a gap of 0.56 eV, against a gap of 0.56 eV without spin–orbit coupling.", "Within 0.3 eV of their bottom, the conduction bands have minima at a point near k = (0.04, 0, 0.21) (2 valleys), at the zone-boundary point k = (0.5, 0, 0) (one valley, 0.02 eV higher) and at a point near k = (0.18, 0.5, 0.25) (2 valleys, 0.04 eV higher). Here k is in the reciprocal axes of the conventional cell. Valleys with a barrier of under 15 meV between them count as one.", "The highest power factor is sought among the dopings of 10¹⁷ to 10²¹ per cm³ that give the coefficient the carriers' own sign, and leave the Fermi level within 0.5 eV of the gap. At 600 and 900 K it is still rising at one of those limits.", "The remaining notes are on the crystal's structure and ground state.", "Learned potentials relaxed some other structures of this formula and put them higher, and DFT didn't calculate them, so one may still be lower.", "At its size, the gap in r²SCAN is typically 20 to 40% too narrow, by our tests, and can be under half the real one."]}, "run_times": {"this_property": ["r²SCAN+SOC single point with band energies, 3 runs (12 atoms, 128 k-points): from 19 s (bands at 77 k-points) to 65 s (bands at 294 k-points) on 16 vCPUs (AMD EPYC), summing to 2.2 min.", "BoltzTraP2, band interpolation and Boltzmann transport (12 atoms, 10 bands, 592 irreducible k-points): 11 s on 4 vCPUs (AMD EPYC).", "BoltzTraP2, band interpolation and search for valleys (12 atoms, 10 bands, 592 irreducible k-points): 7 s on 4 vCPUs (AMD EPYC).", "Together these used 36 vCPU-minutes."]}}